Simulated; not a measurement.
{"conductor": "Mo (bcc)", "space_group": "Im-3m (229)", "shape": "a free-standing (110) film", "atoms_in_the_bare_cut's_repeat": "Mo3", "cover_on_the_upper_face": "F", "nominal_thickness_nm_at_r²SCAN's_lattice": 0.67, "series": ["The (110) films of Mo (bcc), with F on the upper face", "Covers on the 0.67 nm (110) film of Mo (bcc)"], "about": "The ballistic conductance counts the channels that are open along the current, with the atoms at rest. It's the most that this perfect periodic structure could pass, with ideal contacts, and isn't a resistivity: a real line conducts far less once it's longer than a mean free path, and roughness can scatter its surface's states most.", "method": "Plane-wave PAW DFT in VASP, in r²SCAN, PBEsol and RPBE, at 450 eV, with the datasets F and Mo_pv, about 13 Å of vacuum and no dipole correction. The structure is r²SCAN's, and in PBEsol and RPBE it's scaled evenly to that method's own bulk volume, without being relaxed again. The self-consistent run, which gives the work function, has a Gaussian smearing of 0.06 eV, and k-points that span 60 Å or more. In its fixed potential we took the bands and their slopes at 2562 k-points in r²SCAN, on a mesh that is 3 times as fine near the Fermi level. Our own script then continued each level linearly across its cell of that mesh, found the chemical potential at 300 K, and averaged the number of open channels over the electrons' energies. The bulk's values are calculated likewise, along the same direction. The nominal thickness is that of a layer that holds the conductor's atoms at the bulk's mean volume for an atom. The adsorption energy is over the bare film and half of a molecule of F2, at 0 K and with no zero-point energy, so a negative one binds. 1 fΩ m² is 10⁻¹⁵ Ω m², and one quantum is 77.5 µS.", "structure_found_by": "It's a flat cut through the crystal. It keeps r²SCAN's bulk lattice along its plane, in the shortest repeat. PBEsol relaxed all its atoms, both as cut and from a shaken start with no symmetry. The shaken one ended no lower, to within 4 meV, so r²SCAN then relaxed the other. Longer repeats and other packings weren't searched, so it needn't be the lowest form, and a real film might reconstruct or break up. One F atom in each 2 of those repeats was then set on the upper face at 6 places in turn, and the whole film was shaken and relaxed in PBEsol. Those ended up to 0.06 eV apart, and r²SCAN relaxed the lowest, in any symmetry that it nearly had and that cost it no energy. It did the same for the next that was over 0.02 eV higher, and this is the lower of the two. Other coverages, other orders and starts beneath the face weren't tried. The cover has one atom in every 2 repeats of the bare film, or 7.1 per nm². It's perfectly ordered, so it changes the bands but scatters nothing. Its atoms lie 3.2 Å apart, in rows that are 4.5 Å apart and run at 55° to [1-1-1] and 0° to [001]. r²SCAN's relaxation has 0.1 eV of smearing, and k-points that span 40 Å or more. With those it also tried a start with parallel moments and one with mixed signs. No moment of 0.1 μB stayed that lowers the cell by 3 meV, so the final runs start with no spin.", "tests": "Our sums gave free electrons' exact conductance within 1% in one, two and three dimensions, but they can miscount at a node or a small gap, usually upwards, unless the mesh there is very fine. Several metals' bulk conductances are within about 1% of those that a second code, our DFT code, gave by another method, and CoSi's and CuAl2's within 3%. A finer mesh moved most tested bulks' by at most about 1%. In seven films, of Cu, Ru, Mo, NiAl, MoP, CoSi and NbAs, a cutoff of 600 eV, 5 Å more vacuum, denser k-points or a finer mesh for the bands moved r²SCAN's conductance by at most 1.1%, its excess energy by 0.4% and its work function by 0.03 eV (0.7%). ", "lab_check": "The conductance hasn't been checked against measurements. The work functions missed our check, on 24 clean faces of ten elements, in films of 1.5 nm or more, against Derry, Kern and Worth's recommended values (as arXiv:1902.07811 quotes them). On average r²SCAN's were 0.28 eV (5.9%) off, PBEsol's 0.20 eV (4.2%) and RPBE's 0.41 eV (8.7%), mostly too low, where our mark was 5%. Their changes between faces were 38 to 43% off, against a mark of 35%, though about 89% had the right sign.", "results": {"r²SCAN": {"ballistic_conductance_along": {"[1-1-1]": {"in_quanta_of_2e2_over_h_per_nm_of_width": 8.47, "per_area_of_the_cross_section_per_fOhm_m2": 0.981, "the_bulk's_per_fOhm_m2": 1.2, "over_the_bulk's": 0.815, "over_the_bare_film's": 0.63, "quanta_with_the_chemical_potential_shifted_by_eV": {"-0.2": 9.87, "-0.1": 8.39, "+0.1": 8.77, "+0.2": 9.94}, "conductivity_over_the_bulk's_if_all_states_had_one_lifetime": 0.552}, "[001]": {"in_quanta_of_2e2_over_h_per_nm_of_width": 9.4, "per_area_of_the_cross_section_per_fOhm_m2": 1.09, "the_bulk's_per_fOhm_m2": 1.23, "over_the_bulk's": 0.884, "over_the_bare_film's": 0.735, "quanta_with_the_chemical_potential_shifted_by_eV": {"-0.2": 10.3, "-0.1": 9.27, "+0.1": 9.32, "+0.2": 10.1}, "conductivity_over_the_bulk's_if_all_states_had_one_lifetime": 0.692}}, "density_of_states_at_the_chemical_potential_per_eV_and_atom_of_the_conductor": 0.653, "the_bulk's_density_of_states": 0.543, "mean_of_the_two_faces'_work_functions_eV": 4.99, "adsorption_energy_eV_per_atom": -4.33}, "PBEsol": {"lengths_scaled_by": 0.992, "ballistic_conductance_along": {"[1-1-1]": {"in_quanta_of_2e2_over_h_per_nm_of_width": 8.7, "per_area_of_the_cross_section_per_fOhm_m2": 1.02, "the_bulk's_per_fOhm_m2": 1.29, "over_the_bulk's": 0.787, "over_the_bare_film's": 0.617, "quanta_with_the_chemical_potential_shifted_by_eV": {"-0.2": 10.7, "-0.1": 8.94, "+0.1": 9.39, "+0.2": 10.6}, "conductivity_over_the_bulk's_if_all_states_had_one_lifetime": 0.525}, "[001]": {"in_quanta_of_2e2_over_h_per_nm_of_width": 9.61, "per_area_of_the_cross_section_per_fOhm_m2": 1.12, "the_bulk's_per_fOhm_m2": 1.31, "over_the_bulk's": 0.855, "over_the_bare_film's": 0.724, "quanta_with_the_chemical_potential_shifted_by_eV": {"-0.2": 11.1, "-0.1": 9.8, "+0.1": 9.77, "+0.2": 10.5}, "conductivity_over_the_bulk's_if_all_states_had_one_lifetime": 0.666}}, "density_of_states_at_the_chemical_potential_per_eV_and_atom_of_the_conductor": 0.689, "the_bulk's_density_of_states": 0.584, "mean_of_the_two_faces'_work_functions_eV": 5.01, "adsorption_energy_eV_per_atom": -4.09}, "RPBE": {"lengths_scaled_by": 1.0062, "ballistic_conductance_along": {"[1-1-1]": {"in_quanta_of_2e2_over_h_per_nm_of_width": 8.47, "per_area_of_the_cross_section_per_fOhm_m2": 0.975, "the_bulk's_per_fOhm_m2": 1.22, "over_the_bulk's": 0.798, "over_the_bare_film's": 0.622, "quanta_with_the_chemical_potential_shifted_by_eV": {"-0.2": 10.3, "-0.1": 8.6, "+0.1": 9.06, "+0.2": 10.3}, "conductivity_over_the_bulk's_if_all_states_had_one_lifetime": 0.532}, "[001]": {"in_quanta_of_2e2_over_h_per_nm_of_width": 9.41, "per_area_of_the_cross_section_per_fOhm_m2": 1.08, "the_bulk's_per_fOhm_m2": 1.25, "over_the_bulk's": 0.869, "over_the_bare_film's": 0.73, "quanta_with_the_chemical_potential_shifted_by_eV": {"-0.2": 10.6, "-0.1": 9.4, "+0.1": 9.52, "+0.2": 10.3}, "conductivity_over_the_bulk's_if_all_states_had_one_lifetime": 0.674}}, "density_of_states_at_the_chemical_potential_per_eV_and_atom_of_the_conductor": 0.724, "the_bulk's_density_of_states": 0.602, "mean_of_the_two_faces'_work_functions_eV": 4.79, "adsorption_energy_eV_per_atom": -3.83}}, "agreement_on_the_conductance_per_area": {"[1-1-1]": {"range_across_methods_as_percent_of_their_mean": 4, "it_is": "below the bulk's in every method"}, "[001]": {"range_across_methods_as_percent_of_their_mean": 4, "it_is": "below the bulk's in every method"}}, "inside_the_film": {"about": "In r²SCAN. The shares of the conductance along [1-1-1] weigh each state by its projections on the atoms' spheres, which favour d orbitals.", "layers": 3, "spacings_of_the_top_layers_in_the_bulk_and_here_A": [[2.23, 2.206], [2.23, 2.145]], "the_cover": {"atoms_per_nm2": 7.1, "height_over_the_conductor's_highest_atom_A": 1.54, "bonds_within_1.25_times_its_shortest_A": {"Mo": [2.11, 2.11]}, "percent_of_the_conductance": 1.4}, "percent_of_the_conductance_by_layer_from_the_top": [["Mo2", 32.5], ["Mo2", 20.9], ["Mo2", 45.2]]}, "structure_in_r²SCAN": {"repeat_A": [[1.821, 2.5753, 0.0], [-3.642, 2.5753, 0.0]], "currents'_directions": {"[1-1-1]": [1.0, 0.0, 0.0], "[001]": [0.577, 0.816, 0.0]}, "atoms_A": [["Mo", 0.039, -0.067, 7.585], ["Mo", 0.95, 1.228, 9.73], ["Mo", 0.21, -0.095, 11.936], ["Mo", -0.878, 2.471, 7.585], ["Mo", 0.032, 3.751, 9.73], ["Mo", -1.049, 2.499, 11.936], ["F", -0.42, 1.202, 13.472]]}, "run_times": ["r²SCAN relaxation of a bulk crystal, in VASP, 2 runs (1 atoms): 13 to 24 s each on 16 vCPUs (AMD EPYC).", "r²SCAN bands of a bulk crystal, in VASP (1 atoms): 185 s on 16 vCPUs (AMD EPYC).", "PBEsol relaxation of a bulk crystal, in VASP, 2 runs (1 atoms): 6 to 12 s each on 16 vCPUs (AMD EPYC).", "PBEsol bands of a bulk crystal, in VASP (1 atoms): 104 s on 16 vCPUs (AMD EPYC).", "RPBE relaxation of a bulk crystal, in VASP, 2 runs (1 atoms): 9 to 10 s each on 16 vCPUs (AMD EPYC).", "RPBE bands of a bulk crystal, in VASP (1 atoms): 79 s on 16 vCPUs (AMD EPYC).", "PBEsol relaxation of a film, in VASP, 10 runs (3 to 7 atoms): 36 to 1,581 s each on 16 vCPUs (AMD EPYC, Intel Xeon).", "r²SCAN relaxation of a film, in VASP, 3 runs (3 to 7 atoms): 117 to 843 s each on 16 vCPUs (AMD EPYC, Intel Xeon).", "r²SCAN single point of a film, in VASP, 7 runs (3 to 7 atoms): 68 to 814 s each on 16 vCPUs (AMD EPYC, Intel Xeon).", "r²SCAN bands of a film, in VASP, 2 runs (3 to 7 atoms): 1,807 to 7,299 s each on 16 vCPUs (AMD EPYC, Intel Xeon).", "r²SCAN single point of a bulk crystal, in VASP (1 atoms): 61 s on 16 vCPUs (AMD EPYC).", "PBEsol bands of a film, in VASP, 2 runs (3 to 7 atoms): 1,493 to 5,754 s each on 16 vCPUs (Intel Xeon).", "PBEsol single point of a bulk crystal, in VASP (1 atoms): 27 s on 16 vCPUs (AMD EPYC).", "RPBE bands of a film, in VASP, 2 runs (3 to 7 atoms): 684 to 5,608 s each on 16 vCPUs (AMD EPYC, Intel Xeon).", "RPBE single point of a bulk crystal, in VASP (1 atoms): 32 s on 16 vCPUs (AMD EPYC).", "PBEsol relaxation of a film, in VASP, which ended unfinished (7 atoms): 1,744 s on 16 vCPUs (AMD EPYC).", "r²SCAN relaxation of a molecule, in VASP, 2 runs (2 atoms): 22 to 31 s each on 16 vCPUs (AMD EPYC).", "r²SCAN single point of a molecule, in VASP (2 atoms): 42 s on 16 vCPUs (AMD EPYC).", "PBEsol single point of a film, in VASP (3 atoms): 42 s on 16 vCPUs (AMD EPYC).", "PBEsol relaxation of a molecule, in VASP, 2 runs (2 atoms): 6 to 47 s each on 16 vCPUs (AMD EPYC).", "PBEsol single point of a molecule, in VASP (2 atoms): 12 s on 16 vCPUs (AMD EPYC).", "RPBE single point of a film, in VASP (3 atoms): 54 s on 16 vCPUs (AMD EPYC).", "RPBE relaxation of a molecule, in VASP, 2 runs (2 atoms): 8 to 17 s each on 16 vCPUs (AMD EPYC).", "RPBE single point of a molecule, in VASP (2 atoms): 12 s on 16 vCPUs (AMD EPYC)."]}